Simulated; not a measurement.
{"formula": "FeCr2O4", "space_group": "Fd-3m", "property": "the elastic constants, and the bulk, shear and Young's moduli", "method": {"name": "small strains, starting from the crystal as relaxed in rVV10", "program": "VASP 6.6.1", "run_in": "rVV10", "as_run": ["VASP strained the relaxed crystal, in rVV10."], "in_general": "The cell is strained slightly along each independent direction, its atoms are relaxed, and the elastic constants are read from the stresses, in the ground state's own method and magnetic order. The moduli are Hill's means for a dense polycrystal at 0 K. They say how a perfect crystal gives at first, and nothing of when it yields or breaks. Our DFT code, VASP or ABINIT gives the forces and stresses, and our own scripts fit the constants to them. Outside our DFT code they also relax the atoms, and they correct VASP's stress for its cutoff.", "caveats": ["The ground state's runs didn't search the filling of the open d or f shell, so a state of lower energy, perhaps with a gap, may have been missed."]}, "notes": ["VASP strained the relaxed crystal, in rVV10."], "values": {"bulk_modulus_in_GPa": 180, "shear_modulus_in_GPa": 56, "Young's_modulus_in_GPa": 152}, "structure": {"origin_choice": 2, "cell": {"a": 8.414}, "sites": [["Fe", "8a", 0.125, 0.125, 0.125], ["Cr", "16d", 0.5, 0.5, 0.5], ["O", "32e", 0.2609, 0.2609, 0.2609]], "relaxed_in": "rVV10", "starting_structure": "a measured one from the Crystallography Open Database"}, "notes_on_the_results": {"notes": ["Elastic constants in GPa (atoms relaxed under strains of about 2%, averaged over magnetic domains): C₁₁ = 230, C₁₂ = 154, C₄₄ = 72.7.", "A polycrystal, by Hill's mean: bulk modulus 180 GPa, shear modulus 55.8 GPa, Young's modulus 152 GPa, Poisson's ratio 0.36."]}, "run_times": {"this_calculation": ["The learned potential PET-OMat, finite-difference Hessian to precondition DFT's relaxation, 5 runs (14 atoms): 10 to 13 s each on 4 vCPUs (Intel Xeon), summing to 55 s.", "VASP, rVV10 relaxation in a fixed cell for the elastic constants, 5 runs (14 atoms, 10×10×10 k-mesh, spin-polarised): from 17 min (2 steps) to 4.4 h (5 steps) on 16 vCPUs, summing to 13 h.", "Together these used 214 vCPU-hours."]}}